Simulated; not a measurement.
{"formula": "Sr2Au15Sn2", "space_group": "R-3m", "property": "plasma frequency and Fermi velocity", "method": {"name": "r²SCAN", "program": "The DFT code and BoltzTraP2 26.3.1", "known_error": "In our tests on 28 metals, its plasma frequencies missed the measured ones by 13% in the median and were mostly too high, most of all in the magnets Fe and FeSn, at 1.7 and 2.6 times the measured."}, "notes": ["BoltzTraP2 interpolated the bands from 3560 irreducible k-points. The sums over the Fermi surface are at 300 K, without spin–orbit coupling. The plasma frequency is Drude's, unscreened. All electrons are taken to have one mean free path λ, which isn't calculated. Correlations that make electrons heavier are left out."], "structure": {"cell": {"a": 9.869, "c": 13.916}, "sites": [["Sr", "6c", 0, 0, 0.3499], ["Au", "9d", 0.5, 0, 0.5], ["Au", "18f", 0.3299, 0, 0], ["Au", "18h", 0.1637, 0.8363, 0.4976], ["Sn", "6c", 0, 0, 0.1011]], "relaxed_in": "r²SCAN", "starting_structure": "a calculated one from the Alexandria database"}, "values": {"plasma_frequency_eV": 4.08, "rms_fermi_velocity_1e5_m_per_s": 6.31, "resistivity_times_mean_free_path_1e-16_ohm_m2": 19.8, "lowest_plasma_frequency_eV": 3.54, "highest_plasma_frequency_eV": 4.99, "resistivity_times_mean_free_path_along_best_axis_1e-16_ohm_m2": 14.4, "resistivity_times_mean_free_path_along_worst_axis_1e-16_ohm_m2": 24.5}, "ground_state": {"method": "r²SCAN", "program": "dft", "energy_above_hull_meV_per_atom": 25, "magnetic_order": "none"}, "notes_on_the_results": {"notes": ["The plasma frequency is 3.54 eV in the ab plane and 4.99 along c, with a root mean square of 4.08. On their own k-mesh, these sums have 0.33 states per eV and atom at the Fermi level.", "The resistivity times λ is 24.5 × 10⁻¹⁶ Ω m² in the ab plane and 14.4 along c, with a harmonic mean of 19.8."]}, "run_times": {"this_property": ["r²SCAN single point with band energies, 19 runs (19 atoms, 112 k-points): from 8 s (bands at 31 k-points) to 5.0 min (bands at 509 k-points) on 16 vCPUs, summing to 30 min.", "BoltzTraP2, band interpolation and Boltzmann transport, 5 runs (19 atoms, 9 bands): from 3 s (31 irreducible k-points) to 11 s (1,248 irreducible k-points) on 4 vCPUs (Intel Xeon), summing to 30 s.", "BoltzTraP2, band interpolation and Boltzmann transport (19 atoms, 9 bands, 3,560 irreducible k-points): 47 s on 32 vCPUs (AMD EPYC).", "Together these used 8.5 vCPU-hours."]}}